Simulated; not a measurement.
{"formula": "Ca2Zn2In", "space_group": "Immm", "property": "orbital make-up of the electronic states", "method": {"name": "r²SCAN, with Löwdin's projections of the states", "program": "our DFT code", "known_error": "In our tests on 61 crystals, our DFT code and VASP agreed within 0.05 eV on a centre and 1 point on a share nine times in ten, but another choice of orbitals often changes a share by 10 to 60% of itself, and typically moves a centre by 0.1 eV, or by 0.3 for an early metal's d and 0.7 for a metal's p."}, "notes": ["Our DFT code projects the states on free atoms' orbitals, made orthogonal by Löwdin's method, and our own script averages over energy, so counts and shares are approximate.", "A shell's centre is the mean energy of the middle 80% of its filled states, over all its element's atoms, and its marks are the means around their 10% and 90% points. Its count includes its share of the bonds, so a formally empty shell has one too.", "In our tests against measurement (in arXiv:1505.05245 and arXiv:2007.11150), r²SCAN put the d states of Zn and Cd 1.6 to 3.2 eV too high.", "Energies are from the Fermi level, and states are counted down to −17 eV. A shell may have gaps between its marks, so its centre is a mean and needn't be a level. Weight in a distant band can pull a mark far out, and the centre too.", "Densities of states are of both spins, and are converged to about 5%, except beside narrow peaks and in dips. Those at the Fermi level are averaged over about 0.1 eV, so beside a steep edge they take in its tail.", "The rest of the states lies in shells that aren't named, such as most elements' outer s, or in no orbital, as between the atoms. Most metals' empty p shells aren't projected on, so their neighbours' counts and shares take in part of that weight.", "The empty d shell of Ca is projected on for the shares, and not for the counts.", "The d shell of Ca is wide enough to take in part of the neighbours' states, so its weight at the Fermi level can be too high.", "These states are calculated without spin–orbit coupling, which would split In 5p."], "values": {"filled_shells": {"Zn 3d": {"electrons_per_atom": 10.0, "centre_eV": -7.48, "lower_mark_eV": -7.8, "upper_mark_eV": -7.2}, "In 5s": {"electrons_per_atom": 1.6, "centre_eV": -5.73, "lower_mark_eV": -7.9, "upper_mark_eV": -2.5}, "In 5p": {"electrons_per_atom": 3.7, "centre_eV": -2.01, "lower_mark_eV": -5.2, "upper_mark_eV": -0.5}}, "states_at_the_fermi_level_per_eV_per_atom": 0.44, "mean_states_per_eV_per_atom_in_ranges_from_the_fermi_level": {"−1.5 to 0 eV": 0.49, "−0.3 to 0 eV": 0.48, "0 to 0.3 eV": 0.4, "0 to 1.5 eV": 0.58}, "shares_at_the_fermi_level_percent": {"Ca 3d": 43, "In 5p": 19, "In 5s": 1, "Zn 3d": 1, "the rest": 36}, "states_at_the_fermi_level_per_eV_per_atom_of_its_element": {"Ca 3d": 0.47, "Zn 3d": 0.007, "In 5s": 0.023, "In 5p": 0.42}}, "structure": {"cell": {"a": 4.549, "b": 5.661, "c": 9.385}, "sites": [["Ca", "4i", 0, 0, 0.2985], ["Zn", "4g", 0, 0.2791, 0], ["In", "2b", 0, 0.5, 0.5]], "relaxed_in": "r²SCAN", "starting_structure": "a calculated one from the Alexandria database"}, "ground_state": {"method": "r²SCAN", "program": "our DFT code", "energy_above_hull_meV_per_atom": 26, "magnetic_order": "none"}, "notes_on_the_results": {"notes": ["Within 1.5 eV of the Fermi level the density of states, per eV and atom and averaged over about 0.1 eV, is highest (0.86) at +1.25 eV. Within 1.5 eV of the Fermi level it is lowest (0.37) at −0.55 eV."]}, "run_times": {"this_property": ["Our DFT code, r²SCAN single point with density of states, 2 runs (5 atoms, 9×9×9 k-mesh, 16×16×16 k-mesh for the density of states): 14 to 27 s each on 16 vCPUs.", "Of these, the runs added for the analysis of the shells (methods run: r²SCAN) used 7.2 vCPU-minutes.", "Of these, the runs added for the analysis of the Fermi level (methods run: r²SCAN) used 3.7 vCPU-minutes.", "A calculation may also rest on runs that weren't added for it."]}}